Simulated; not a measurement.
{"formula": "CaCu2P2", "space_group": "I4/mmm", "property": "Bader charges", "method": {"name": "r²SCAN, with Bader's analysis of the density", "program": "our DFT code", "known_error": "In our tests on over 100 crystals, our DFT code's and VASP's mean charges of an element differed by 0.01 e in the median, and by about 0.3 e at most, in perchlorates, where our DFT code's match a calculation with all the electrons."}, "notes": ["A Bader charge is not an oxidation state: in a salt it's usually smaller, and in an alloy it also counts how the atoms share the space.", "Our own script averages the atoms' charges, and gives any maximum of the density on a bond between two like atoms of a non-metal or metalloid to those atoms.", "Electrons between the atoms, as in an electride, count as an atom's unless the density has a maximum there."], "values": {"mean_charges_e": {"Ca": 1.42, "Cu": 0.17, "P": -0.88}, "mean_basin_volumes_Å3": {"Ca": 12.7, "Cu": 12.8, "P": 19.6}}, "structure": {"cell": {"a": 4.002, "c": 9.69}, "sites": [["Ca", "2a", 0, 0, 0], ["Cu", "4d", 0, 0.5, 0.25], ["P", "4e", 0, 0, 0.3812]], "relaxed_in": "r²SCAN", "starting_structure": "a calculated one from the Materials Project"}, "ground_state": {"method": "r²SCAN", "program": "our DFT code", "energy_above_hull_meV_per_atom": 20, "magnetic_order": "none"}, "run_times": {"this_property": ["Our DFT code, r²SCAN single point with Bader charges (5 atoms, 1,125 k-points): 11 s on 4 vCPUs (AMD EPYC)."]}}